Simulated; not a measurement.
{"formula": "Li2BiInSe4", "space_group": "P2/m", "property": "band gap", "method": {"name": "HSE06, without phonons or spin–orbit coupling, but for the values that name the coupling", "program": "dft", "known_error": "In our tests on 150 semiconductors to which it gave 1 to 4 eV, HSE06 missed the measured gap by 0.3 eV on average, and was up to about 1 eV too narrow in ionic ones."}, "notes": ["HSE06's band edges were sought on its k-mesh, at points where the ground state's bands lie at or near their edges, and where its own levels pointed to a narrower gap. So a place that symmetry doesn't fix is usually taken from those bands, and is only rough.", "The change that spin–orbit coupling makes to the gap is from HSE06 made self-consistent with it.", "Coordinates of k are in the reciprocal axes of the conventional cell."], "structure": {"cell": {"a": 6.955, "b": 4.022, "c": 6.974, "beta": 109.28}, "sites": [["Li", "1a", 0, 0, 0], ["Li", "1f", 0, 0.5, 0.5], ["Bi", "1e", 0.5, 0.5, 0], ["In", "1g", 0.5, 0, 0.5], ["Se", "2m", 0.2414, 0, 0.735], ["Se", "2n", 0.2527, 0.5, 0.2654]], "relaxed_in": "r²SCAN", "starting_structure": "a calculated one from the Alexandria database"}, "values": {"band_gap_eV": 1.11, "gap_type": "indirect", "valence_top_at": "near k = (0, 0.16, 0.5)", "conduction_bottom_at": "zone-boundary point k = (0.5, 0.5, −0.5)", "least_direct_gap_eV": 1.84, "least_direct_gap_at": "zone-boundary point k = (0.5, 0.5, −0.5)", "band_gap_with_spin_orbit_eV": 1.08, "least_direct_gap_with_spin_orbit_eV": 1.74}, "ground_state": {"method": "r²SCAN", "program": "dft", "energy_above_hull_meV_per_atom": 45, "band_gap_eV": 0.83, "band_gap_with_spin_orbit_eV": 0.8, "magnetic_order": "none"}, "run_times": {"this_property": ["HSE06 single point with band energies, 2 runs (8 atoms): 7 s (16 k-points, bands at 1 k-point) and 22 s (80 k-points, bands at 5 k-points) on 16 vCPUs (Intel Xeon).", "HSE06+SOC single point with band energies (8 atoms, 16 k-points, bands at 1 k-point): 67 s on 16 vCPUs (Intel Xeon).", "Together these used 26 vCPU-minutes."]}}